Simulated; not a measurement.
{"fragment": "Mo(cyclo[CCHCHCHCH])", "formula": "MoC5H4", "face": "Mo(321)", "about": "Part of a network of reactions for the thermal atomic layer deposition of Mo on itself. The slab was cut from the crystal at rev-vdW-DF2's lattice (a = 3.149 Å), and is 8.2 Å thick, with its lowest 45% of atoms held. It has narrow (110) terraces, between close-packed steps. In rev-vdW-DF2's tests of this slab with Cl, CO and an adatom, a finer k-mesh than the energies' moved an energy of adsorption by up to 0.02 eV (0.9%), a wider cell (where the site was the same) by 0.010 eV (0.5%), and more held layers by 0.007 eV (0.4%), where the percentages are of those energies' mean size.", "method": "Plane-wave PAW DFT. rev-vdW-DF2 made the structures and vibrations, from starts that learned potentials proposed, and r²SCAN+rVV10, optB88-vdW and RPBE are single points on those structures. optB88-vdW is close kin to rev-vdW-DF2, so their agreement shows little, and RPBE has no dispersion, so it binds large fragments too weakly. A star marks what is adsorbed. Each fragment is alone in its cell on a clean face, where a film that grows is crowded and rough. Energies are electronic, with no zero-point energy unless they say so. The slab is Mo66, with its lowest 30 atoms held, in a cell of 1.11 nm² by 25 Å, with a dipole correction. Its k-mesh is 2×2 shifted for structures and 3×3 for energies, which are extrapolated from a Gaussian smearing of 0.2 eV. Each energy had a search for lower electronic states. rev-vdW-DF2's also tested for a magnet, and the other methods have spin only where it found one. Free molecules and solids were relaxed in rev-vdW-DF2 too, in cells and meshes of their own, and each method has one cutoff for them and the slab. Atoms count as bonded within 1.22 times the sum of their covalent radii plus 0.1 Å, and hollows of different stacking aren't told apart. Wavenumbers are with the slab held still, so by the reduced mass the stretch of a bond to one of its atoms is too low, by up to about half where that atom is much the lighter.", "search": "The learned potential PET-MAD relaxed 112 starts, which were made by docking it at random sites. It then tried 96 changes to the lowest. Another learned potential relaxed 144 more starts. DFT relaxed 5 of the proposed structures.", "known_errors": ["Against 9 binding energies of H, O and small molecules on Ru, Rh and Ir, derived from measurements, the mean absolute error was 0.33 eV (29% of the mean size) in rev-vdW-DF2, 0.49 (43%) in r²SCAN+rVV10, 0.33 (29%) in optB88-vdW and 0.29 (25%) in RPBE. In rev-vdW-DF2, all of them were too strong. RPBE's error is mostly that of NH₃ and two alkanes, which it binds too weakly or not at all. In rev-vdW-DF2, 7 differences between them of over 0.2 eV (0.61 on average) were 25% off, and 100% had the right sign. So rev-vdW-DF2 missed our pass mark (0.2 eV and 25%, with differences under 50% off and 85% right in sign). Trends between faces are barely tested. No measured case had a halogen, a precursor or a large ligand, or was on Mo or a compound.", "In all 26 whole reactions that were checked against tabulated enthalpies (of metal halides, carbonyls and RuO₄), all four methods put the way from the gaseous precursor to the film too far uphill, by a mean 1.6 to 1.9 eV a molecule (47% to 57% of the mean size). Their spread doesn't show this error, and how it's shared among the steps is unknown.", "A random 75 early fragments were searched again, about three times as hard and from another seed. In rev-vdW-DF2 that found a state over 0.1 eV lower (3% of a mean formation energy) in 6 of them, by at most 0.8 eV. The larger ones among them had had about 50 to 65 starts on PET-MAD, where later ones have 112."], "first_starts_that_became_something_else_on_PET-MAD": {"MoH(cyclo[CCCHCHCH])*": 3, "Mo(cyclo[CCCHCHCH])* + H*": 2, "Mo* + cyclo[CCHCHCHCH]*": 1, "Mo(CCHCHCHC)* + H*": 1, "others": 1}, "formation_energy_eV": {"reaction": "Mo(solid) + 5 CH4(g) → Mo(cyclo[CCHCHCHCH])* + 8 H2(g)", "rev-vdW-DF2": 4.02, "r²SCAN+rVV10": 4.59, "optB88-vdW": 4.2, "RPBE": 5.96, "range": "1.94 eV, 41% of their mean size (0.57 eV without RPBE)", "signs": "agree"}, "in_rev-vdW-DF2": {"bonded": "Mo to 6 Mo; C to 3 Mo (×2); H to 1 Mo; C to 1 Mo (×2)", "bonds_to_the_slab_Å": {"Mo1–Mo(s)": [2.44, 2.63, 2.71, 2.85, 2.95, 3.02], "C2–Mo(s)": [2.15, 2.38, 2.39], "C3–Mo(s)": [2.35, 2.37, 2.41], "H4–Mo(s)": [2.1], "C5–Mo(s)": [2.28], "C9–Mo(s)": [2.36]}, "own_bonds_Å": {"C2–C3": 1.55, "C3–H4": 1.14, "Mo1–C5": 2.5, "C3–C5": 1.52, "Mo1–C7": 2.25, "C5–C7": 1.45, "C2–C9": 1.46, "C7–C9": 1.45}, "bader_charge_e": -1.26, "bader_charges_e": {"Mo1": 0.26, "C2": -0.54, "C3": -0.41, "C5": -0.28, "C7": -0.21, "C9": -0.18}, "work_function_eV": {"clean": 4.45, "with_it": 4.05}, "d_band_centre_of_the_bonded_atoms_when_clean_eV": -0.2, "largest_move_of_a_slab_atom_Å": 0.13, "wavenumbers_cm-1": "107 125 172 192 236 256 280 283 356 517 536 633 677 709 762 817 828 877 984 996 1013 1029 1077 1207 1271 1294 2507 2966 3016 3060", "poses_and_their_eV_above_it_on_the_structures_mesh": [["Mo to 6 Mo; C to 3 Mo (×2); H to 1 Mo; C to 1 Mo (×2)", 0.0], ["Mo to 6 Mo; C to 2 Mo (×2); C to 1 Mo (×3)", 0.17], ["Mo to 6 Mo; C to 2 Mo (×4); C to 1 Mo", 0.34], ["Mo to 6 Mo; C to 1 Mo (×2); C to 2 Mo (×3)", 0.38], ["Mo to 6 Mo; C to 1 Mo (×4); C to 3 Mo", 0.46]], "structure_Å": "Mo1 0.00 0.00 0.75; C2 -1.79 2.90 0.66; C3 -2.82 1.77 0.94; H4 -3.72 2.24 1.46; C5 -2.10 0.79 1.85; H6 -2.68 0.16 2.55; C7 -0.86 1.39 2.30; H8 -0.42 1.20 3.29; C9 -0.68 2.62 1.56; H10 -0.02 3.40 1.95; Mo(s) 1.28 -1.65 -1.43; Mo(s) -0.78 0.22 -1.55; Mo(s) 0.18 2.59 -0.64; Mo(s) 2.16 0.75 -0.70; Mo(s) -0.76 -2.42 0.03; Mo(s) -2.72 -0.48 0.06; Mo(s) -2.74 2.13 -1.40; Mo(s) -1.82 4.60 -0.64; Mo(s) -4.92 1.33 0.01"}, "run_times": ["a search for a fragment's poses with the learned potential PET-MAD (76 atoms): 574 s on 16 vCPUs (Intel Xeon).", "relaxations with a learned potential, and not DFT (76 atoms): 27 s on one shared H100.", "rev-vdW-DF2 relaxation of a slab, 6 runs (66 to 76 atoms): 29 to 446 s each on 16 vCPUs (AMD EPYC, Intel Xeon).", "rev-vdW-DF2 single point on a slab, with a search for lower electronic states, 3 runs (66 to 76 atoms): 16 to 312 s each on 16 vCPUs (AMD EPYC).", "r²SCAN+rVV10 single point on a slab, with a search for lower electronic states, 2 runs (66 to 76 atoms): 117 to 359 s each on 16 vCPUs (AMD EPYC, Intel Xeon).", "optB88-vdW single point on a slab, with a search for lower electronic states, 2 runs (66 to 76 atoms): 36 to 166 s each on 16 vCPUs (AMD EPYC, Intel Xeon).", "RPBE single point on a slab, with a search for lower electronic states, 2 runs (66 to 76 atoms): 34 to 86 s each on 16 vCPUs (AMD EPYC, Intel Xeon).", "rev-vdW-DF2 force constants of an adsorbate by finite differences in the DFT code, 2 runs (76 atoms): 564 to 1,314 s each on 16 vCPUs (AMD EPYC, Intel Xeon)."]}